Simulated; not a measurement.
{"formula": "NaSbBr2Cl4", "space_group": "P4_2/m", "property": "Mössbauer parameters", "of": {"nucleus": "121Sb"}, "method": {"name": "r²SCAN+rVV10", "program": "dft", "known_error": "In our tests its isomer shifts missed 16 measured ones by 0.5 mm/s on average, and its quadrupole couplings missed 83 measured ones of various elements, three of them Sb's, by 10% in the median."}, "notes": ["The parameters are for atoms at rest. Velocities are for the γ ray of 37.13 keV. The coupling is eQVzz, for the ground level's tabulated quadrupole moment Q of −543 mb (Stone, IAEA, INDC(NDS)-0833, 2021).", "The isomer shift is against InSb, from the density at the nucleus by a straight line that is fitted to the measured shifts of 16 sites. In our tests that line put InSb itself at +0.47 mm/s, and not at zero. How well it ranks similar crystals hasn't been tested.", "Spin–orbit coupling is left out, which can move the gradients at and beside Sb. In our tests it moved some heavy elements' by next to nothing, and Bi's in Bi₂Se₃ by over half.", "The remaining notes are on the crystal's structure and ground state.", "The gap of a halide in r²SCAN+rVV10 is typically 25 to 35% too narrow, by our tests."], "structure": {"cell": {"a": 6.379, "c": 10.798}, "sites": [["Na", "2e", 0, 0, 0.25], ["Sb", "2c", 0, 0.5, 0], ["Br", "4j", 0.2381, 0.1785, 0], ["Cl", "8k", 0.2182, 0.6532, 0.1576]], "relaxed_in": "r²SCAN+rVV10", "starting_structure": "a calculated one, made by putting other elements into a structure from the Materials Project or the Crystallography Open Database and relaxing it with the learned potential PET-OMat"}, "values": {"sites": {"Sb": {"isomer_shift_mm_per_s": 3.98, "quadrupole_coupling_mm_per_s": 1.51, "Vzz_1e21_V_per_m2": -3.45, "asymmetry": 0.0, "Vzz_axis": "at right angles to c (towards a neighbouring Br)"}}}, "ground_state": {"method": "r²SCAN+rVV10", "program": "dft", "energy_above_hull_meV_per_atom": 0, "magnetic_order": "none"}, "notes_on_the_results": {"notes": ["By Löwdin's projections, Sb's valence shell holds 1.32 s and 2.23 p electrons, of which the p orbital along the axis of Vzz holds 0.78 electrons, and the two across it 0.73 each on average. These counts move charge from anions to cations, so they compare only between sites with like neighbours, and to about 0.03 electron. In our tests an imbalance of under 0.2 electron followed the gradient poorly. In a few test crystals an s electron was worth about −19 mm/s of shift, and a p electron +1."]}, "run_times": {"this_property": ["r²SCAN+rVV10 single point with electric field gradients (16 atoms, 96 k-points): 5 s on 16 vCPUs (AMD EPYC).", "r²SCAN+rVV10 single point (16 atoms, 96 k-points): 7 s on 16 vCPUs (AMD EPYC).", "Together these used 3.2 vCPU-minutes."]}}